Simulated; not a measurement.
{"molecule": "V(NMe2)", "what": "How (dimethylamido)vanadium ionises, takes up an electron and breaks into ions, in the gas", "formula": "C2H6NV", "ligands": {"NMe2": "dimethylamido"}, "about": "Each species is calculated as one molecule in vacuum, in its lowest form found. Molecules are chosen to fill series, and some have never been made.", "series": ["The ions of M(NMe2), in the gas", "The ions of VX, in the gas", "The ions of V(NMe2)ₙ, in the gas", "Ions by the loss of NMe2 from M(NMe2), in the gas", "Ions by the loss of X from VX, in the gas", "Ions by the loss of NMe2 from V(NMe2)ₙ, in the gas"], "method": {"program": "PySCF 2.15.1, with density fitting. Our own code converges most of its orbitals, by direct minimisation, moves the atoms, and does some of its sums in a faster order.", "structures": "Relaxed in ωB97X-D3(BJ) and def2-TZVP (def2-SVP on C and H past 12 atoms), with core potentials beyond Kr, and with diffuse s and p functions for an anion. Differences of its forces gave the harmonic vibrations. Hirshfeld's charges and spins rest on spherical, spin-restricted Hartree–Fock atoms in their ground configurations, with fractional fillings.", "search": "A neutral's shapes, conformers and spins were searched with the learned potential OrbMol-v2, and then with DFT. Each ion was relaxed in its likely spins, first in def2-SVP, from the neutral's structure, from forms that the potential proposed and, with up to 8 atoms, from stretched and bent ones. NMe2⁺ also started with a hydrogen moved on to the radical's N, O or S. An ion is given in the lowest form that any start reached, even if its bonds changed. Other isomers weren't searched for, and may lie lower. For V(NMe2)⁺, a low form with other bonds that the search had passed over was then tried in ωB97M-V. Whatever its spin, such a further form is given only if, with the shared terms, it's over 0.05 eV below the first in ωB97M-V, and below it in another functional too.", "energies": "Differences of single points on those structures, with all electrons and scalar relativity (X2C), in x2c-TZVPPall with diffuse s, p and d functions (on H, x2c-TZVPall with a diffuse s). Each electronic state is the lowest found in ωB97X-D3(BJ), and the other methods start from it. Open shells are unrestricted, and so is a singlet where that was found to lower it. The main method is ωB97M-V, whose VV10 term is added after convergence, and B2GP-PLYP is a double hybrid. Each species has the spin that is lowest in ωB97M-V, unless all three other functionals put another lower. PBE0, and r²SCAN more so, tend to spread a hole or an extra electron too widely, which makes such ions too stable. An anion counts only if it holds its electron, in ωB97M-V and at its own structure, since the energy of one that doesn't depends on the basis.", "CCSD(T)": "On BHandHLYP's determinant of the same state, in x2c-QZVPPall with diffuse s to f functions (on H, x2c-TZVPPall with diffuse s and p). The empty orbitals are cut to the natural ones with fillings over about 10⁻⁴, and MP2 adds the rest. The valence is correlated, with the outer core of groups 1 to 12 and the filled d shell of groups 13 and 14. It isn't extrapolated to a complete basis.", "shared_terms": "Every method's value includes the same spin–orbit shift, from two-component X2C with Boettger's screening, in a split-valence basis, with 30% exact and 70% non-collinear Slater exchange, whose spin part is scaled where a transition metal's spin would otherwise change. In tests that scaling itself lowered a state by up to 0.14 eV (2% of an ionisation energy), and which states had it isn't recorded. The shift can also miss much of a degenerate level's lowering, which matters most in small radicals of heavy metals. Adiabatic values and thresholds are for 0 K, with the same unscaled zero-point energies. Vertical ones have none. An affinity is positive where the anion lies below the neutral.", "neutrals_whose_search_was_refined_in_PBE0-D3(BJ)_in_dft": ["NMe2"]}, "checks_against_measurements": ["On 24 measured vertical ionisation energies of transition metals' compounds (d⁰ and d¹⁰ halides and oxides, metallocenes and two carbonyls), ωB97M-V is off by a mean of 0.22 eV (2.3%), which passes the limit of 5% that was set beforehand, as do its trends. It had no case like this one, so this counts as unchecked.", "On 23 measured adiabatic ionisation energies of transition metals' compounds (small oxides, carbonyls, Cp compounds and three monofluorides), ωB97M-V is off by a mean of 0.22 eV (2.9%), which passes the limit of 5% that was set beforehand, as do its trends. It had no case like this one, so this counts as unchecked.", "On 36 measured adiabatic electron affinities of transition metals' compounds (mostly oxides and carbonyls, with only two halides), ωB97M-V is off by a mean of 0.20 eV (9.8%), which passes the limit of 12% that was set beforehand, as do its trends. It had no case like this one, so this counts as unchecked.", "On 14 measured vertical detachment energies (two thirds of them of metal halides' closed-shell anions), ωB97M-V is off by a mean of 0.13 eV (2.7%), but that is too few to judge. It gave no value for 1 more. Its mean signed error is -2.0%, and its largest is 0.22 eV. Its differences between related molecules are 17% off, and 5 of the 5 that are clearly not zero have the right sign. The other methods' mean errors are PBE0-D3(BJ) 11.1% on 14, r²SCAN-D4 15.0% on 14, B2GP-PLYP-D3(BJ) 5.4% on 14, CCSD(T) 1.2% on 14.", "On 16 measured thresholds of dissociative ionisation (of halomethanes, three hydrides and three carbonyls), ωB97M-V is off by a mean of 0.25 eV (2.1%), which passes the limit of 3% that was set beforehand, as do its trends. It had no case like this one, so this counts as unchecked.", "Vertical affinities and the other thresholds have no check of their own."], "check_of_the_search": "120 of these molecules, of up to 25 atoms, were drawn at random and calculated again from other starts, with twice the search. Of 63 main-group ones, 59 kept their ionisation energies and adiabatic affinity within 0.05 eV (about 0.5% of an ionisation energy), and in 1 a value changed by over 0.2 eV or only one search found the ion. Of 57 with a transition metal, 54 kept their ionisation energies and adiabatic affinity within 0.05 eV (about 0.5% of an ionisation energy), and in none a value changed by over 0.2 eV or only one search found the ion.", "check_in_a_second_code": "Psi4 1.11 repeated ωB97M-V's single points for 56 small molecules drawn at random, from its own first guess and with no search for the electronic state. Of 99 adiabatic ionisation energies and affinities, 88 agree within 0.02 eV (about 0.2% of an ionisation energy, or 1% of an affinity), and 9 differ by over 0.1 eV. In 8 of those Psi4's total energies are the higher, as they would be if it stopped in a higher state. The median difference is 0.3 meV. ", "doubts": ["Some of these results are doubtful; see the notes after them."], "ionisation": {"vertical_ionisation_energy": {"eV": {"ωB97M-V": 6.18, "PBE0-D3(BJ)": 6.29, "r²SCAN-D4": 6.31, "B2GP-PLYP-D3(BJ)": 6.15, "CCSD(T)": 6.27}, "agreement": "They agree on its sign, and span 0.16 eV (3% of ωB97M-V's).", "of_which_eV": {"spin–orbit": 0.0}}, "adiabatic_ionisation_energy": {"eV": {"ωB97M-V": 6.08, "PBE0-D3(BJ)": 6.18, "r²SCAN-D4": 6.18, "B2GP-PLYP-D3(BJ)": 6.05, "CCSD(T)": 6.12}, "agreement": "They agree on its sign, and span 0.13 eV (2% of ωB97M-V's).", "of_which_eV": {"zero-point": 0.01, "spin–orbit": 0.0}}, "the_ion's_relaxation_from_the_neutral's_structure_in_ωB97M-V_eV": -0.12, "the_orbital_that_is_emptied_in_ωB97M-V": {"percent_on": {"V 4s": 73, "V 3d": 22, "beyond the free atoms' filled and partly filled shells": 5}, "rms_radius_Å": 1.8, "without_that_electron_it_is_a": "quartet"}}, "attachment": {"vertical_electron_affinity": {"eV": {"ωB97M-V": 0.59, "PBE0-D3(BJ)": 0.39, "r²SCAN-D4": 0.33, "B2GP-PLYP-D3(BJ)": 0.51, "CCSD(T)": 0.69}, "agreement": "They agree on its sign, and span 0.36 eV (61% of ωB97M-V's).", "of_which_eV": {"spin–orbit": 0.0}}, "adiabatic_electron_affinity": {"eV": {"ωB97M-V": 0.66, "PBE0-D3(BJ)": 0.44, "r²SCAN-D4": 0.37, "B2GP-PLYP-D3(BJ)": 0.57, "CCSD(T)": 0.74}, "agreement": "They agree on its sign, and span 0.37 eV (56% of ωB97M-V's).", "of_which_eV": {"zero-point": 0.03, "spin–orbit": 0.0}}, "anion's_vertical_detachment_energy": {"eV": {"ωB97M-V": 0.67, "PBE0-D3(BJ)": 0.46, "r²SCAN-D4": 0.39, "B2GP-PLYP-D3(BJ)": 0.59, "CCSD(T)": 0.76}, "agreement": "They agree on its sign, and span 0.37 eV (55% of ωB97M-V's).", "of_which_eV": {"spin–orbit": 0.0}}, "the_ion's_relaxation_from_the_neutral's_structure_in_ωB97M-V_eV": -0.04, "the_extra_electron's_orbital_in_the_relaxed_anion_in_ωB97M-V": {"percent_on": {"V 4s": 75, "beyond the free atoms' filled and partly filled shells": 19}, "rms_radius_Å": 2.7, "without_that_electron_it_is_a": "quintet"}}, "breaking": {"a_threshold_is": "The least energy that an electron has to bring, for two parts at rest in their lowest forms. An ion can appear later than that, since no barrier or rate of breaking is calculated, and attachment happens only at the molecule's resonances, which aren't calculated either. A negative threshold means that the step gives out energy. To break a bond into neutrals or an ion pair, an electron usually has to excite the molecule first, which can take several eV more than the energy given. Only the breaks that are listed were calculated, and another, such as one within a ligand or the loss of H2 or HX, may need less.", "breaks": [{"parts": [{"species": "V", "name": "vanadium atom", "spins": {"V": "quartet", "V⁺": "quintet", "V⁻": "quintet"}, "in_ωB97M-V_eV": {"adiabatic ionisation energy": 6.62, "adiabatic electron affinity": 0.45}}, {"species": "NMe2", "name": "dimethylaminyl radical", "spins": {"NMe2": "doublet", "NMe2⁺": "singlet", "NMe2⁻": "singlet"}, "in_ωB97M-V_eV": {"adiabatic ionisation energy, to NMe2⁺ (rearranged)": 5.76, "adiabatic electron affinity": 0.47}, "notes": ["NMe2⁺ has 1 stretched or broken C–H bond (1.97 Å) and 1 new N–H contact at a bonding distance (1.02 Å).", "In the search's def2-SVP, the lowest form with the neutral's bonds is a triplet 3.2 eV higher, which may not be a minimum."]}], "thresholds": [{"bond dissociation energy at 0 K": "V(NMe2) → V + NMe2", "eV": {"ωB97M-V": 2.78, "PBE0-D3(BJ)": 3.3, "r²SCAN-D4": 3.49, "B2GP-PLYP-D3(BJ)": 2.81, "CCSD(T)": 2.98}, "agreement": "They agree on its sign, and span 0.71 eV (26% of ωB97M-V's).", "of_which_eV": {"zero-point": -0.1, "spin–orbit": -0.03}}, {"dissociative ionisation": "e⁻ + V(NMe2) → V⁺ + NMe2 + 2 e⁻", "eV": {"ωB97M-V": 9.41, "PBE0-D3(BJ)": 9.67, "r²SCAN-D4": 9.87, "B2GP-PLYP-D3(BJ)": 9.48, "CCSD(T)": 9.84}, "agreement": "They agree on its sign, and span 0.46 eV (5% of ωB97M-V's).", "of_which_eV": {"zero-point": -0.1, "spin–orbit": 0.0}, "dissociation_energy_of_V(NMe2)⁺_into_these_in_ωB97M-V_eV": 3.33}, {"dissociative ionisation": "e⁻ + V(NMe2) → V + NMe2⁺ (rearranged) + 2 e⁻", "eV": {"ωB97M-V": 8.54, "PBE0-D3(BJ)": 9.19, "r²SCAN-D4": 9.48, "B2GP-PLYP-D3(BJ)": 8.54, "CCSD(T)": 8.72}, "agreement": "They agree on its sign, and span 0.94 eV (11% of ωB97M-V's).", "of_which_eV": {"zero-point": 0.05, "spin–orbit": -0.03}, "dissociation_energy_of_V(NMe2)⁺_into_these_in_ωB97M-V_eV": 2.46}, {"dissociative attachment": "e⁻ + V(NMe2) → V⁻ + NMe2", "eV": {"ωB97M-V": 2.33, "PBE0-D3(BJ)": 2.51, "r²SCAN-D4": 2.58, "B2GP-PLYP-D3(BJ)": 2.48, "CCSD(T)": 2.61}, "agreement": "They agree on its sign, and span 0.28 eV (12% of ωB97M-V's).", "of_which_eV": {"zero-point": -0.1, "spin–orbit": 0.0}, "dissociation_energy_of_V(NMe2)⁻_into_these_in_ωB97M-V_eV": 2.99}, {"dissociative attachment": "e⁻ + V(NMe2) → V + NMe2⁻", "eV": {"ωB97M-V": 2.31, "PBE0-D3(BJ)": 2.9, "r²SCAN-D4": 3.09, "B2GP-PLYP-D3(BJ)": 2.34, "CCSD(T)": 2.47}, "agreement": "They agree on its sign, and span 0.78 eV (34% of ωB97M-V's).", "of_which_eV": {"zero-point": -0.17, "spin–orbit": -0.03}, "dissociation_energy_of_V(NMe2)⁻_into_these_in_ωB97M-V_eV": 2.97}, {"ion pair": "e⁻ + V(NMe2) → V⁻ + NMe2⁺ (rearranged) + e⁻", "eV": {"ωB97M-V": 8.08, "PBE0-D3(BJ)": 8.39, "r²SCAN-D4": 8.57, "B2GP-PLYP-D3(BJ)": 8.21, "CCSD(T)": 8.34}, "agreement": "They agree on its sign, and span 0.49 eV (6% of ωB97M-V's).", "of_which_eV": {"zero-point": 0.05, "spin–orbit": 0.0}}]}], "notes": ["In ωB97M-V the lowest dissociative ionisation here is e⁻ + V(NMe2) → V + NMe2⁺ (rearranged) + 2 e⁻, at 8.54 eV. It's the lowest in the other methods too.", "Of the thresholds given, the lowest whose ion keeps its own bonds is e⁻ + V(NMe2) → V⁺ + NMe2 + 2 e⁻, at 9.41 eV.", "In ωB97M-V the lowest dissociative attachment here is e⁻ + V(NMe2) → V + NMe2⁻, at 2.31 eV. Another is lower in PBE0-D3(BJ) and r²SCAN-D4."]}, "structures": [{"species": "V(NMe2)", "spin": "quintet", "⟨S²⟩_in_ωB97M-V": 6.02, "spins_relaxed": ["singlet", "triplet", "quintet"], "electronic_energies_of_other_low_spins_over_this_one_eV": {"triplet": {"ωB97M-V": 0.37, "PBE0-D3(BJ)": 0.69, "r²SCAN-D4": 0.7, "B2GP-PLYP-D3(BJ)": 0.48, "note": "This is a mixture of spins (⟨S²⟩ is 2.86 in ωB97M-V), so the pure triplet's gap may differ much."}}, "starts_relaxed": {"by the learned potential": 30, "by DFT": 4}, "in_ωB97X-D3(BJ)": {"parts": [{"part": "V", "count": 1, "Hirshfeld_charge_e": 0.19, "Hirshfeld_spin": 3.95}, {"part": "NMe2", "count": 1, "distances_Å": {"V–N": 1.867}, "Hirshfeld_charge_e": -0.19, "Hirshfeld_spin": 0.05}], "zero_point_energy_eV": 2.214, "atoms_Å": "V 0.000 0.000 0.000; C 2.468 0.781 -1.367; N 1.058 0.474 -1.463; C 0.558 0.571 -2.817; H 3.078 0.094 -1.973; H 2.688 1.804 -1.706; H 2.807 0.696 -0.329; H -0.510 0.332 -2.847; H 1.074 -0.126 -3.494; H 0.684 1.585 -3.227"}}, {"species": "V(NMe2)⁺", "spin": "quartet", "⟨S²⟩_in_ωB97M-V": 3.81, "spins_relaxed": ["doublet", "quartet", "sextet"], "starts_relaxed": {"by the learned potential": 18, "by DFT": 5}, "in_ωB97X-D3(BJ)": {"parts": [{"part": "V", "count": 1, "Hirshfeld_charge_e": 0.83, "Hirshfeld_spin": 3.06}, {"part": "NMe2", "count": 1, "distances_Å": {"V–N": 1.787}, "Hirshfeld_charge_e": 0.17, "Hirshfeld_spin": -0.06}], "zero_point_energy_eV": 2.224, "atoms_Å": "V 0.000 0.000 0.000; C -0.293 2.861 -1.146; N -0.589 1.484 -0.804; C -1.874 0.956 -1.230; H 0.688 3.135 -0.758; H -0.291 2.995 -2.233; H -1.042 3.532 -0.714; H -2.720 1.470 -0.764; H -1.960 -0.118 -0.911; H -1.992 0.947 -2.317"}}, {"species": "V(NMe2)⁻", "spin": "quartet", "⟨S²⟩_in_ωB97M-V": 3.82, "spins_relaxed": ["doublet", "quartet", "sextet"], "starts_relaxed": {"by the learned potential": 24, "by DFT": 5}, "in_ωB97X-D3(BJ)": {"parts": [{"part": "V", "count": 1, "Hirshfeld_charge_e": -0.57, "Hirshfeld_spin": 2.97}, {"part": "NMe2", "count": 1, "distances_Å": {"V–N": 1.93}, "Hirshfeld_charge_e": -0.43, "Hirshfeld_spin": 0.03}], "zero_point_energy_eV": 2.186, "atoms_Å": "V 0.000 0.000 0.000; C 2.500 0.791 -1.424; N 1.096 0.491 -1.511; C 0.609 0.596 -2.860; H 3.117 0.108 -2.038; H 2.733 1.819 -1.762; H 2.841 0.700 -0.387; H -0.460 0.359 -2.894; H 1.126 -0.097 -3.552; H 0.737 1.613 -3.277"}}], "notes_on_the_results": {"doubts": ["ωB97M-V is 0.44 eV from CCSD(T) for e⁻ + V(NMe2) → V⁺ + NMe2 + 2 e⁻, so the main value is unsure.", "The methods disagree on the spin of V: the sextet is lower in PBE0-D3(BJ) and r²SCAN-D4, by up to 0.53 eV. The relaxed V is taken as the quartet in every method."]}, "run_times": ["search over shapes, conformers and spins, with the learned potential OrbMol-v2 (10 atoms): 32 s on 4 vCPUs (AMD EPYC).", "ωB97X-D3(BJ) relaxations of a neutral species, with its vibrations, and its single points in four functionals and with spin–orbit coupling, and its ions at that structure, its Hartree–Fock orbitals and its dipole in small fields, in PySCF, 3 runs (1 to 10 atoms): 111 to 1,230 s each on 4 vCPUs (AMD EPYC).", "CCSD(T) in a quadruple-zeta basis, in PySCF, 6 runs (10 atoms): 481 to 1,326 s each on 8 vCPUs (AMD EPYC).", "search over the ions' shapes, conformers and spins, with the learned potential OrbMol-v2, 2 runs (9 to 10 atoms): 38 to 78 s each on 4 vCPUs (AMD EPYC).", "ωB97X-D3(BJ) relaxations of a cation, with its vibrations, and its single points in four functionals and with spin–orbit coupling, in PySCF, 4 runs (1 to 10 atoms): 34 to 894 s each on 4 vCPUs (AMD EPYC, Intel Xeon).", "ωB97X-D3(BJ) relaxations of an anion, with its vibrations, and its single points in four functionals and with spin–orbit coupling, in PySCF, 3 runs (1 to 10 atoms): 76 to 1,219 s each on 4 vCPUs (AMD EPYC).", "CCSD(T) in a quadruple-zeta basis, in PySCF, 6 runs (1 to 9 atoms): 12 to 250 s each on 4 vCPUs (AMD EPYC, Intel Xeon)."]}